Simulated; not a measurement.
{"formula": "BaBe2H6", "space_group": "C2/c", "property": "electric field gradients and quadrupole couplings", "method": {"name": "r²SCAN", "program": "dft", "known_error": "In our tests on 74 crystals, 83 quadrupole couplings of various elements lay typically 10% from the measured ones, and within 25% four times in five, though small ones can be far off."}, "notes": ["The gradients are for atoms at rest. Vzz is the tensor's principal value of largest size. A coupling is the size of eQVzz/h, for the isotope's tabulated quadrupole moment Q (Stone, IAEA, INDC(NDS)-0833, 2021). A site's number counts its element's sites in the structure's order.", "Our tests had no ²H.", "The remaining notes are on the crystal's structure and ground state.", "The gap in r²SCAN is typically 20 to 30% too narrow, by our tests."], "caution": "Some of these results are doubtful; see the notes after them.", "structure": {"cell": {"a": 9.16, "b": 9.765, "c": 4.416, "beta": 107.1}, "sites": [["Ba", "4e", 0, 0.198, 0.25], ["Be", "8f", 0.2092, 0.444, 0.9158], ["H", "8f", 0.1319, 0.0448, 0.9417], ["H", "8f", 0.1372, 0.4488, 0.1751], ["H", "8f", 0.177, 0.3154, 0.761]], "relaxed_in": "r²SCAN", "starting_structure": "a calculated one from the Alexandria database"}, "values": {"sites": {"Ba": {"Vzz_1e21_V_per_m2": 3.96, "asymmetry": 0.53, "Vzz_axis": "at 85° to the line to its nearest atom, an H", "isotope": "137Ba", "quadrupole_coupling_size_MHz": 22.6, "highest_NQR_line_MHz": 11.8}, "Be": {"Vzz_1e21_V_per_m2": -0.36, "asymmetry": 0.94, "isotope": "9Be", "quadrupole_coupling_size_MHz": 0.458, "highest_NQR_line_MHz": 0.261}, "H1": {"Vzz_1e21_V_per_m2": 0.9, "asymmetry": 0.25, "isotope": "2H", "quadrupole_coupling_size_MHz": 0.062, "highest_NQR_line_MHz": 0.051}, "H2": {"Vzz_1e21_V_per_m2": 0.84, "asymmetry": 0.88, "isotope": "2H", "quadrupole_coupling_size_MHz": 0.058, "highest_NQR_line_MHz": 0.056}, "H3": {"Vzz_1e21_V_per_m2": 0.99, "asymmetry": 0.05, "isotope": "2H", "quadrupole_coupling_size_MHz": 0.068, "highest_NQR_line_MHz": 0.052}}}, "ground_state": {"method": "r²SCAN", "program": "dft", "energy_above_hull_meV_per_atom": 46, "magnetic_order": "none"}, "notes_on_the_results": {"notes": ["Where the asymmetry is near 1, Vzz's sign and axis say little."]}, "run_times": {"this_property": ["r²SCAN single point with electric field gradients (18 atoms, 216 k-points): 4 s on 16 vCPUs (AMD EPYC)."]}}